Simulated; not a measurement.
{"formula": "BN", "space_group": "F-43m", "property": "the optical frequencies, with the atoms that move in each", "method": {"name": "lattice dynamics at Γ, starting from the crystal as relaxed in PBE0", "program": "our DFT code", "run_in": "PBE0", "as_run": ["Our DFT code calculated the vibrations at Γ by perturbation theory in PBE0, for the relaxed crystal."], "in_general": "The harmonic frequencies at the zone centre of the primitive cell are calculated in the ground state's own method and magnetic order, for a metal or an insulator. They leave out the longitudinal shift, anharmonicity and the rest of the zone, so they can't show that a crystal is stable. Against 15 or more crystals' measurements, r²SCAN's and HSE06's highest frequency was typically 2 or 3% off, more if soft. Our DFT code gives the force constants, or VASP the forces on displaced atoms, from which our own scripts take them. The scripts impose the crystal's symmetry and the acoustic sum rule, and find the modes."}, "notes": ["Our DFT code calculated the vibrations at Γ by perturbation theory in PBE0, for the relaxed crystal."], "structure": {"cell": {"a": 3.597}, "sites": [["B", "4a", 0, 0, 0], ["N", "4c", 0.25, 0.25, 0.25]], "relaxed_in": "PBE0", "starting_structure": "a measured one from the Crystallography Open Database"}, "values": {"lowest_optical_vibration_at_Γ_in_cm⁻¹": 1082, "highest_vibration_at_Γ_without_the_longitudinal_shift_in_cm⁻¹": 1082}, "notes_on_the_results": {"notes": ["Optical vibrations at Γ in cm⁻¹: 1082 (×3). Its kinetic energy is 56% B and 44% N. In a polar crystal these are the transverse frequencies.", "Each element's frequency in cm⁻¹, if one of its atoms moved in every primitive cell, all in step, with the other atoms held, as a root mean square over sites and directions: B 813 and N 714. That leaves out the forces between an atom and its own copies, the nearest 2.5 Å away, so an atom that moved alone could be far faster. The root mean square of all the frequencies at Γ, with the three acoustic ones as zero, is 765 cm⁻¹."]}, "run_times": {"this_calculation": ["Our DFT code, PBE0 DFPT Γ-point phonons with their ground state (2 atoms, 9×9×9 k-mesh): 9 s on 16 vCPUs (Intel Xeon)."]}}